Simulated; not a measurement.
{"formula": "CsBaB3O6", "space_group": "P321", "property": "elastic stiffness", "method": {"name": "r²SCAN, from the stresses under strains of about 1% with the atoms relaxed, at 0 K", "program": "dft", "known_error": "In our tests of r²SCAN on semiconductors and insulators without moments, the bulk modulus was typically 6% from the measured one (167 crystals), and the shear modulus 4%, mostly too high (57)."}, "notes": ["The constants are the independent ones, in Voigt's notation, with x along a and y in the plane of a and b.", "The first three moduli are a polycrystal's, as Hill's means of Reuss's and Voigt's bounds, and they give the sound speeds and the Debye temperature. The hydrostatic bulk modulus is a single crystal's, in the limit of zero pressure. The minimum conductivity is Cahill's estimate of what vibrations alone would carry in the same solid fully disordered, at high temperature, and isn't the crystal's.", "An elastically stable crystal can still have unstable vibrations.", "The remaining notes are on the crystal's structure and ground state.", "The gap in r²SCAN is typically 20 to 30% too narrow, by our tests."], "caution": "Some of these results are doubtful; see the notes after them.", "structure": {"cell": {"a": 12.556, "c": 7.495}, "sites": [["Cs", "3e", 0.3034, 0, 0], ["Cs", "3e", 0.635, 0, 0], ["Ba", "3f", 0.2962, 0, 0.5], ["Ba", "3f", 0.6311, 0, 0.5], ["B", "6g", 0.0417, 0.9124, 0.7143], ["B", "6g", 0.2048, 0.5791, 0.7112], ["B", "6g", 0.2666, 0.5353, 0.2902], ["O", "6g", 0.0407, 0.1245, 0.2817], ["O", "6g", 0.0853, 0.5009, 0.7041], ["O", "6g", 0.0854, 0.8367, 0.7043], ["O", "6g", 0.208, 0.414, 0.2978], ["O", "6g", 0.2061, 0.6038, 0.2867], ["O", "6g", 0.2487, 0.7066, 0.7145]], "relaxed_in": "r²SCAN", "starting_structure": "a calculated one from the Materials Project"}, "values": {"bulk_modulus_GPa": 40.0, "shear_modulus_GPa": 15.7, "young_modulus_GPa": 41.7, "poisson_ratio": 0.33, "elastically_stable": true, "elastic_constants_GPa": {"C11": 95.1, "C12": 42.3, "C13": 16.9, "C33": 48.7, "C44": 7.1, "C14": -1.0}, "density_g_per_cm3": 3.88, "hydrostatic_bulk_modulus_GPa": 36.6, "bulk_modulus_bounds_GPa": [36.6, 43.5], "shear_modulus_bounds_GPa": [12.5, 19.0], "universal_anisotropy_index": 2.8, "bulk_over_shear_modulus": 2.54, "young_moduli_along_x_y_z_GPa": [74.1, 74.1, 44.5], "linear_compressibilities_along_x_y_z_per_TPa": [5.2, 5.2, 16.9], "longitudinal_sound_speed_km_per_s": 3.96, "transverse_sound_speed_km_per_s": 2.01, "mean_sound_speed_km_per_s": 2.26, "debye_temperature_K": 269, "minimum_lattice_thermal_conductivity_W_per_m_K": 0.72}, "ground_state": {"method": "r²SCAN", "program": "dft", "energy_above_hull_meV_per_atom": 3, "magnetic_order": "none"}, "notes_on_the_results": {"notes": ["The crystal is so anisotropic that its polycrystal's shear modulus, and what follows from that, is only a rough guide."]}, "run_times": {"this_property": ["r²SCAN relaxation in a fixed cell for the elastic constants, 5 runs (66 atoms, 36 k-points): from 51 s (4 steps) to 1.9 min (5 steps) on 16 vCPUs (AMD EPYC), summing to 7.8 min."]}}